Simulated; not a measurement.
{"formula": "Cs4AsF", "space_group": "C2/c", "property": "electric field gradients and quadrupole couplings", "method": {"name": "r²SCAN+rVV10", "program": "dft", "known_error": "In our tests on 74 crystals, 83 quadrupole couplings of various elements lay typically 10% from the measured ones, and within 25% four times in five, though small ones can be far off."}, "notes": ["The gradients are for atoms at rest. Vzz is the tensor's principal value of largest size. A coupling is the size of eQVzz/h, for the isotope's tabulated quadrupole moment Q (Stone, IAEA, INDC(NDS)-0833, 2021). A site's number counts its element's sites in the structure's order."], "caution": "Some of these results are doubtful; see the notes after them.", "values": {"sites": {"Cs1": {"Vzz_1e21_V_per_m2": 15.3, "asymmetry": 0.81, "isotope": "133Cs", "quadrupole_coupling_size_MHz": 1.27, "highest_NQR_line_MHz": 0.253}, "Cs2": {"Vzz_1e21_V_per_m2": -6.39, "asymmetry": 0.6, "isotope": "133Cs", "quadrupole_coupling_size_MHz": 0.53, "highest_NQR_line_MHz": 0.109}, "As": {"Vzz_1e21_V_per_m2": 4.85, "asymmetry": 0.23, "Vzz_axis": "at 75° to its shortest bond (to Cs)", "isotope": "75As", "quadrupole_coupling_size_MHz": 36.5, "highest_NQR_line_MHz": 18.4}, "F": {"Vzz_1e21_V_per_m2": -0.173, "asymmetry": 0.35}}}, "structure": {"cell": {"a": 10.111, "b": 17.246, "c": 7.675, "beta": 128}, "sites": [["Cs", "8f", 0.1268, 0.2027, 0.1267], ["Cs", "8f", 0.2524, 0.4744, 0.2745], ["As", "4e", 0, 0.6326, 0.25], ["F", "4e", 0, 0.0706, 0.25]], "relaxed_in": "r²SCAN+rVV10", "starting_structure": "a calculated one from the Alexandria database"}, "ground_state": {"method": "r²SCAN+rVV10", "program": "dft", "energy_above_hull_meV_per_atom": 72, "magnetic_order": "none"}, "notes_on_the_results": {"notes": ["By Löwdin's projections, As's p orbital along the axis of Vzz holds 1.30 electrons, and the two across it 1.30 each on average. These counts move charge from anions to cations, so they compare only between sites with like neighbours, and to about 0.03 electron. In our tests an imbalance of under 0.2 electron followed the gradient poorly.", "Where the asymmetry is near 1, Vzz's sign and axis say little.", "The remaining notes are on the crystal's structure and ground state.", "In r²SCAN+rVV10, a gap as narrow as this crystal's is often half the real one, or less."]}, "run_times": {"this_property": ["r²SCAN+rVV10 single point with electric field gradients (12 atoms, 75 k-points): 17 s on 16 vCPUs (Intel Xeon).", "r²SCAN+rVV10 single point (12 atoms, 75 k-points): 22 s on 16 vCPUs (Intel Xeon).", "Together these used 10 vCPU-minutes."]}}